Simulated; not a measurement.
{"formula": "InP", "space_group": "F-43m", "property": "relaxed structure and ground state", "method": {"name": "B3LYP", "program": "dft", "in_general": "The crystal is relaxed with density functional theory in a plane-wave PAW code, using B3LYP, a hybrid functional that was fitted to molecules, with a fifth of exact exchange, with spin. DFT starts from a learned potential's guess (PET-MAD or PET-OMat) where that lies near the starting structure, and from the starting structure too where the guess goes far. A few collinear magnetic orders are tried wherever a moment survives, and the relaxation keeps the starting symmetry unless such an order lowers it. All this is at 0 K, for perfectly ordered crystals, without zero-point energy, spin–orbit coupling, a Hubbard U or long-range dispersion forces. Here r²SCAN relaxes each crystal first and searches its magnetic orders. B3LYP then relaxes it again on a coarser k-mesh, and its energy is corrected to the usual mesh by the change that r²SCAN shows between the two. In HSE06, where we tested it, that leaves an error of about 2 meV per atom in an insulator, and up to 20 in a metal. Where both functionals give a crystal no moments and a gap of over 0.15 eV, and r²SCAN shows that the coarser mesh displaces its structure, that is corrected in the same way."}, "structure": {"cell": {"a": 5.986}, "sites": [["In", "4a", 0, 0, 0], ["P", "4c", 0.25, 0.25, 0.25]], "relaxed_in": "B3LYP", "starting_structure": "a measured one from the Crystallography Open Database", "before_relaxation": {"space_group": "F-43m", "cell": {"a": 5.869}, "sites": [["In", "4a", 0, 0, 0], ["P", "4c", 0.25, 0.25, 0.25]]}}, "values": {"volume_Å3_per_atom": 26.82, "density_g_per_cm3": 4.51, "formation_energy_eV_per_atom": -0.392, "band_gap_eV": 1.27, "least_direct_gap_eV": 1.27, "magnetic_order": "none"}, "measured": ["Measured at an unlisted temperature: a = 5.869 Å (Wyckoff, Crystal Structures, volume 1, 1963; COD 9008852). The relaxed volume is 6.1% larger."], "notes_on_the_results": {"notes": ["Relaxed InP: space group F-43m, 2 atoms in the primitive cell, 26.82 Å³ per atom, 4.51 g/cm³", "Neighbours: In has 4 P at 2.59 Å [InP₄ tetrahedron]. P has 4 In at 2.59 Å.", "Formation energy: −0.392 eV per atom, from tetragonal In (space group I4/mmm) and black P (space group Cmce; measured enthalpies usually start from red P or else from white P, which lies higher).", "Magnetism: no moments.", "r²SCAN had relaxed the crystal to 25.76 Å³ per atom.", "Band gap (B3LYP): 1.27 eV, direct, at Γ. On this structure r²SCAN's gap is 0.79 eV, and direct."]}, "run_times": {"this_calculation": ["r²SCAN single point, 4 runs (2 atoms): from 1 s (5×5×5 k-mesh) to 2 s (1,024 k-points) on 4 vCPUs, summing to 7 s.", "r²SCAN relaxation (2 atoms, 6×6×6 k-mesh, 4 steps): 3 s on 4 vCPUs (Intel Xeon).", "B3LYP relaxation (2 atoms, 5×5×5 k-mesh, 4 steps): 10 s on 16 vCPUs (Intel Xeon).", "r²SCAN single point with band energies, 2 runs (2 atoms, 432 k-points): 2 s (bands at 2 k-points) and 5 s (bands at 96 k-points) on 4 vCPUs (Intel Xeon).", "B3LYP single point (2 atoms, 7×7×7 k-mesh): 5 s on 16 vCPUs (Intel Xeon).", "Together these used 5.1 vCPU-minutes."]}}